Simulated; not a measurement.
{"formula": "Ac2MgMnS6", "space_group": "P2_1/c", "property": "Bader charges", "method": {"name": "r²SCAN, with Bader's analysis of the density", "program": "our DFT code", "known_error": "In our tests on over 100 crystals, our DFT code's and VASP's mean charges of an element differed by 0.01 e in the median, and by about 0.3 e at most, in perchlorates, where our DFT code's match a calculation with all the electrons."}, "notes": ["A Bader charge is not an oxidation state: in a salt it's usually smaller, and in an alloy it also counts how the atoms share the space.", "Our own script averages the atoms' charges, and gives any maximum of the density on a bond between two like atoms of a non-metal or metalloid to those atoms.", "The values leave out spin–orbit coupling.", "The remaining notes are on the crystal's structure and ground state.", "r²SCAN can choose the wrong magnetic order, or give one to a crystal that really has none."], "caution": "The crystal's structure or ground state is in some doubt; see the notes after the results.", "structure": {"cell": {"a": 6.627, "b": 7.015, "c": 11.608, "beta": 124.66}, "sites": [["Mg", "2a", 0, 0, 0], ["Mn", "2d", 0.5, 0, 0.5], ["Ac", "4e", 0.273, 0.0802, 0.75], ["S", "4e", 0.1794, 0.005, 0.2597], ["S", "4e", 0.2476, 0.6889, 0.0409], ["S", "4e", 0.3553, 0.2095, 0.0413]], "relaxed_in": "r²SCAN", "starting_structure": "a calculated one from the Alexandria database"}, "values": {"mean_charges_e": {"Mg": 1.7, "Mn": 1.39, "Ac": 2.12, "S": -1.22}, "mean_basin_volumes_Å3": {"Mg": 5.6, "Mn": 9.3, "Ac": 23.7, "S": 26.6}}, "ground_state": {"method": "r²SCAN", "program": "our DFT code", "energy_above_hull_meV_per_atom": 52, "magnetic_order": "ferromagnetic"}, "notes_on_the_results": {"notes": ["The remaining notes are on the crystal's structure and ground state.", "Without a U, the gap in r²SCAN of a compound with moments on an open d shell can be several times too narrow."]}, "run_times": {"this_property": ["Our DFT code, r²SCAN single point with Bader charges (20 atoms, 96 k-points, spin-polarised): 96 s on 16 vCPUs (Intel Xeon)."]}}